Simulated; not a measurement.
{"formula": "Ti3NbAl2", "space_group": "P-3m1", "property": "electric field gradients and quadrupole couplings", "method": {"name": "r²SCAN", "program": "dft", "known_error": "In our tests on 74 crystals, none a known magnet or with a U, 83 quadrupole couplings lay typically 10% from the measured ones, but small ones can be far off, and in four salts with nearly degenerate d orbitals Fe's Mössbauer splittings were mostly 1.6 to 3 times too large."}, "notes": ["The gradients are for atoms at rest. Vzz is the tensor's principal value of largest size. A coupling is the size of eQVzz/h, for the isotope's tabulated quadrupole moment Q (Stone, IAEA, INDC(NDS)-0833, 2021). A site's number counts its element's sites in the structure's order.", "The gradients are those of the magnetic state, whose order, uneven filling of the orbitals or slight distortion can give a site a gradient or an asymmetry that the structure's symmetry forbids. Where it makes a site's atoms differ, the largest is given. An NQR line leaves out the hyperfine field of that order, which would split it."], "caution": "Some of these results are doubtful; see the notes after them.", "values": {"sites": {"Ti1": {"Vzz_1e21_V_per_m2": -1.44, "asymmetry": 0.0, "isotope": "49Ti", "quadrupole_coupling_size_MHz": 8.59, "highest_NQR_line_MHz": 1.84}, "Ti2": {"Vzz_1e21_V_per_m2": 2.74, "asymmetry": 0.0, "isotope": "49Ti", "quadrupole_coupling_size_MHz": 16.4, "highest_NQR_line_MHz": 3.51}, "Nb": {"Vzz_1e21_V_per_m2": 4.05, "asymmetry": 0.0, "isotope": "93Nb", "quadrupole_coupling_size_MHz": 31.3, "highest_NQR_line_MHz": 5.22}, "Al": {"Vzz_1e21_V_per_m2": 0.71, "asymmetry": 0.0, "Vzz_axis": "along c (towards a neighbouring Ti)", "isotope": "27Al", "quadrupole_coupling_size_MHz": 2.51, "highest_NQR_line_MHz": 0.752}}}, "structure": {"cell": {"a": 4.58, "c": 5.472}, "sites": [["Ti", "1a", 0, 0, 0], ["Ti", "2d", "1/3", "2/3", 0.2724], ["Nb", "1b", 0, 0, 0.5], ["Al", "2d", "1/3", "2/3", 0.7667]], "relaxed_in": "r²SCAN", "starting_structure": "a calculated one from the Materials Project"}, "ground_state": {"method": "r²SCAN", "program": "dft", "energy_above_hull_meV_per_atom": 1, "magnetic_order": "ferromagnetic", "kind_of_order_is_decided_in_this_method": false}, "notes_on_the_results": {"notes": ["By Löwdin's projections, Al's p orbital along the axis of Vzz holds 0.86 electrons, and the two across it 0.91 each on average. These counts move charge from anions to cations, so they compare only between sites with like neighbours, and to about 0.03 electron. In our tests an imbalance of under 0.2 electron followed the gradient poorly.", "At Ti1, Ti2 and Nb, a coarser mesh of k-points may change the gradient by up to a quarter, or by 0.04 × 10²¹ V/m² where it is small.", "The remaining notes are on the crystal's structure and ground state.", "The magnetic order is undecided, since the lowest states are too close to rank with confidence. DFT often gives a metal weak moments that the real one lacks, so this one's may not be real."]}, "run_times": {"this_property": ["r²SCAN single point with electric field gradients, 2 runs (6 atoms, spin-polarised): 33 s (2,304 k-points) and 97 s (3,888 k-points) on 16 vCPUs (AMD EPYC).", "r²SCAN single point (6 atoms, 972 k-points, spin-polarised): 1.7 min on 4 vCPUs (AMD EPYC).", "Together these used 41 vCPU-minutes."]}}